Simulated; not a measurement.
{"formula": "Mn6Co5Pt", "space_group": "Immm", "property": "a calculation that gave no result", "of": {"calculation": "magnetocrystalline anisotropy", "settings": {"functional": "r2SCAN", "self-consistent": false}}, "method": {"name": "magnetocrystalline anisotropy, for the crystal as relaxed in r²SCAN", "program": "dft"}, "notes": ["The remaining notes are on the crystal's structure and ground state.", "r²SCAN puts the magnetic metals Cr, Fe and Co too low in energy beside many of their compounds, so one that has been made can seem unstable, most of all where that element is among its competing phases.", "r²SCAN can give a metal moments that are too large, or that the real one lacks, and can choose the wrong order.", "r²SCAN's large moments on Mn made several metals' volumes over 5% too large in our tests."], "structure": {"cell": {"a": 4.09, "b": 5.802, "c": 12.247}, "sites": [["Mn", "4g", 0, 0.2357, 0], ["Mn", "8l", 0, 0.257, 0.3283], ["Co", "2b", 0, 0.5, 0.5], ["Co", "4i", 0, 0, 0.1674], ["Co", "4j", 0.5, 0, 0.3349], ["Pt", "2c", 0.5, 0.5, 0]], "relaxed_in": "r²SCAN", "starting_structure": "a calculated one from the Alexandria database"}, "ground_state": {"method": "r²SCAN", "program": "dft", "energy_above_hull_meV_per_atom": 70, "magnetic_order": "ferromagnetic"}, "notes_on_the_results": {"notes": ["The anisotropy is not settled, since the spins' response to spin–orbit coupling comes out unstable. An unstable response may be the method's fault, or the calculated collinear order may be no minimum."]}, "run_times": {"this_calculation": ["r²SCAN single point with force-theorem magnetic anisotropy, stopped by an error, 3 runs (12 atoms, 243 k-points, spin-polarised): 42 s to 2.2 min each on 16 vCPUs (Intel Xeon), summing to 3.9 min."]}}